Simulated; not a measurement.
{"formula": "Ti3GaC2", "space_group": "P6_3/mmc", "property": "pair of antisites", "of": {"defect": "Ga and Ti on each other's sites", "charge": 0}, "method": {"name": "r²SCAN supercell, relaxed in a fixed cell", "program": "dft", "known_error": "It wasn't checked against measurement; in seven tests a larger cell changed it by up to 0.34 eV, and may change it by more where the two atoms aren't neighbours or leave their sites."}, "notes": ["Two nearby atoms of unlike elements, from among Ga and Ti, were exchanged in a supercell of 108 atoms that repeats every 9.2 Å, and all atoms were relaxed in the fixed cell.", "An element's sites are numbered in the order in which the structure lists them."], "structure": {"cell": {"a": 3.078, "c": 18.247}, "sites": [["Ti", "2a", 0, 0, 0], ["Ti", "4f", "1/3", "2/3", 0.1296], ["Ga", "2b", 0, 0, 0.25], ["C", "4f", "1/3", "2/3", 0.5709]], "relaxed_in": "r²SCAN", "starting_structure": "a calculated one from the Materials Cloud three-dimensional crystals database, as copied in the data set Massive Atomic Diversity"}, "values": {"energy_to_exchange_two_nearby_atoms_eV": 4.72}, "ground_state": {"method": "r²SCAN", "program": "dft", "energy_above_hull_meV_per_atom": 0, "magnetic_order": "none"}, "notes_on_the_results": {"notes": ["The cheapest pair is Ga–Ti2 (2.83 Å), whose exchange takes 4.72 eV.", "The mean distance to the atoms that were nearest to each site goes from 2.95 to 2.94 Å with Ti on Ga's site and from 2.08 to 2.11 Å with Ga on Ti2's site.", "The exchanged atoms' moments: Ti +1.2 μB, against +0.0 on its own site. Each is counted in a sphere whose size follows the atom's shortest bond, so part of a change can come from that. It has a moment of 2.68 μB.", "A learned potential (PET-OMat) gave DFT its first guess, and found no other low minimum by pushing the atoms around this pair, leaving aside any in which it goes back. A further pair was relaxed only with that potential, which puts Ga–Ti1 (4.56 Å) higher, though it can misrank them."]}, "run_times": {"this_property": ["The learned potential PET-OMat, relaxations of a supercell with an antisite pair (108 atoms, 2 defect positions): 28 s on 16 vCPUs (Intel Xeon).", "r²SCAN relaxation in a fixed cell, 3 runs (108 atoms, 18 k-points): from 11 min (5 steps) to 72 min (spin-polarised, 5 steps) on 16 vCPUs, summing to 95 min.", "r²SCAN single point, 2 runs: 13 s (12 atoms, 1,764 k-points) and 5.5 min (108 atoms, 18 k-points, spin-polarised) on 16 vCPUs.", "r²SCAN single point (12 atoms, 162 k-points): 6 s on 4 vCPUs (Intel Xeon).", "r²SCAN single point (108 atoms, 196 k-points, spin-polarised): 81 min on 32 vCPUs (Intel Xeon).", "Together these used 70 vCPU-hours.", "Its runs, timed or not, include those on the perfect crystal."]}}